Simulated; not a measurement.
{"formula": "Rb2ThPuSe4", "space_group": "P2/m", "property": "electric field gradients and quadrupole couplings", "method": {"name": "r²SCAN+rVV10", "program": "dft", "known_error": "In our tests on 74 crystals, none a known magnet or with a U, 83 quadrupole couplings lay typically 10% from the measured ones, but small ones can be far off, and in four salts with nearly degenerate d orbitals Fe's Mössbauer splittings were mostly 1.6 to 3 times too large."}, "notes": ["The gradients are for atoms at rest. Vzz is the tensor's principal value of largest size. A coupling is the size of eQVzz/h, for the isotope's tabulated quadrupole moment Q (Stone, IAEA, INDC(NDS)-0833, 2021). A site's number counts its element's sites in the structure's order.", "Spin–orbit coupling is left out, which can move the gradients at and beside Th and Pu. In our tests it moved some heavy elements' by next to nothing, and Bi's in Bi₂Se₃ by over half.", "We haven't compared a gradient at Th with measurement, so the known error doesn't cover it.", "The gradients are those of the magnetic state, whose order, uneven filling of the orbitals or slight distortion can give a site a gradient or an asymmetry that the structure's symmetry forbids. Where it makes a site's atoms differ, the largest is given. An NQR line leaves out the hyperfine field of that order, which would split it.", "The remaining notes are on the crystal's structure and ground state.", "A partly filled 5f shell has several states in r²SCAN, and a calculation can end in one that is up to 0.1 eV per atom above the lowest, with another gap and another ranking of the magnetic orders. In our tests, r²SCAN's volumes for metals with moments on plutonium ran from 6% too small to 10% too large.", "The ground state's moments on plutonium are the spins alone, without the orbital moments that spin–orbit coupling brings. The real moments on plutonium, and their order, may be quite different, and in many such metals they vanish.", "DFT can miss strong correlation in the 5f bands of plutonium, so the real states at the Fermi level may be quite different.", "r²SCAN+rVV10 can give a metal moments that are too large, or that the real one lacks, and can choose the wrong order."], "caution": "Some of these results are doubtful; see the notes after them.", "values": {"sites": {"Rb1": {"Vzz_1e21_V_per_m2": -4.74, "asymmetry": 0.2, "Vzz_axis": "at 48° to its shortest bond (to Se)", "isotope": "87Rb", "quadrupole_coupling_size_MHz": 15.3, "highest_NQR_line_MHz": 7.7}, "Rb2": {"Vzz_1e21_V_per_m2": -4.21, "asymmetry": 0.15, "Vzz_axis": "at 47° to its shortest bond (to Se)", "isotope": "87Rb", "quadrupole_coupling_size_MHz": 13.6, "highest_NQR_line_MHz": 6.81}, "Th": {"Vzz_1e21_V_per_m2": -9.69, "asymmetry": 0.99, "isotope": "229Th", "quadrupole_coupling_size_MHz": 729, "highest_NQR_line_MHz": 193}, "Pu": {"Vzz_1e21_V_per_m2": null}, "Se1": {"Vzz_1e21_V_per_m2": -0.9, "asymmetry": 0.6}, "Se2": {"Vzz_1e21_V_per_m2": -0.78, "asymmetry": 0.11}}}, "structure": {"cell": {"a": 7.492, "b": 4.321, "c": 8.296, "beta": 107.38}, "sites": [["Rb", "1a", 0, 0, 0], ["Rb", "1e", 0.5, 0.5, 0], ["Th", "1f", 0, 0.5, 0.5], ["Pu", "1g", 0.5, 0, 0.5], ["Se", "2m", 0.2299, 0, 0.7044], ["Se", "2n", 0.2578, 0.5, 0.2974]], "relaxed_in": "r²SCAN+rVV10", "starting_structure": "a calculated one from the Alexandria database"}, "ground_state": {"method": "r²SCAN+rVV10", "program": "dft", "energy_above_hull_meV_per_atom": 24, "magnetic_order": "antiferromagnetic", "kind_of_order_is_decided_in_this_method": false}, "notes_on_the_results": {"notes": ["In 10²¹ V/m², Vzz comes out as −17.1 (asymmetry 0.87) at Pu. That isn't given as a value, since the f shell may be partly filled, and this calculation can't be relied on for which of its orbitals are filled.", "At Th, Se1 and Se2, a coarser mesh of k-points may change the gradient by up to a quarter, or by 0.04 × 10²¹ V/m² where it is small.", "Where the asymmetry is near 1, Vzz's sign and axis say little.", "The remaining notes are on the crystal's structure and ground state.", "The magnetic order is undecided, since the lowest states are too close to rank with confidence.", "Spin–orbit coupling takes the ground state's density of states at the Fermi level from 0.33 to 0.67 per eV per atom. So large a change may come from a sharp peak, and is then unreliable."]}, "run_times": {"this_property": ["r²SCAN+rVV10 single point with electric field gradients, 2 runs (16 atoms, spin-polarised): 4.5 min (168 k-points) and 11 min (384 k-points) on 16 vCPUs (Intel Xeon)."]}}